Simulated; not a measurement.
{"formula": "TeO2", "space_group": "C2/c", "property": "point defect", "of": {"defect": "Te vacancy"}, "method": {"name": "r²SCAN+rVV10 supercell at one k-point, searched from several starting structures in PBEsol, corrected for its size, and set against HSE06's band edges", "program": "VASP 6.6.1, with our DFT code for the band edges and the permittivity, and pydefect 0.10.1 for the correction"}, "notes": ["Charges from +4 to −4 were calculated, in a supercell of 48 atoms whose images lie 9.5 Å apart. There, at one mean-value k-point, away from Γ, VASP relaxed 59 defect structures with PBEsol, and then, with r²SCAN+rVV10, the best at each charge that the defect held. A relaxation stops, often at its first step in the second functional, once it is predicted to gain under 4 meV more in the first or 8 meV in the second, and that gain is counted. One that runs out of steps may have up to 50 meV left. The size correction (after Kumagai and Oba) uses a static permittivity of 5 to 21 by axis.", "Each charge's spin was chosen at a k-point that splits degenerate levels, and in PBEsol unless another came close there, so a higher one may be the true one. Only the nearest neighbours are listed, so longer bonds may be left out.", "The remaining notes are on the crystal's structure and ground state.", "The gap in r²SCAN+rVV10 is typically 20 to 30% too narrow, by our tests."], "caution": "Some of these results are doubtful; see the notes after them.", "structure": {"cell": {"a": 7.236, "b": 4.925, "c": 5.256, "beta": 101}, "sites": [["Te", "4e", 0, 0.1785, 0.25], ["O", "8f", 0.1559, 0.0791, 0.6155]], "relaxed_in": "r²SCAN+rVV10", "starting_structure": "a calculated one from the Alexandria database"}, "values": {"stable_charges": null, "transition_levels": null, "formation_energy_with_fermi_level_at_valence_band_top_eV": null, "formation_energy_with_fermi_level_in_mid_gap_eV": null}, "ground_state": {"method": "r²SCAN+rVV10", "program": "our DFT code", "energy_above_hull_meV_per_atom": 11, "magnetic_order": "none"}, "notes_on_the_results": {"notes": ["The band edges are HSE06's, by our DFT code, 3.8 eV apart. Aligned by the mean electrostatic potential, HSE06's valence-band top lies 0.49 eV below r²SCAN+rVV10's, and its conduction-band bottom 0.29 eV above r²SCAN+rVV10's, whose gap is 2.99 eV with the supercell's settings. These values leave out spin–orbit coupling, which narrows the ground state's gap by 0.05 eV. Unless it is said below, a deep level stays put while those edges move, so its depth changes by that edge's shift.", "The defect's levels aren't settled, since at a charge of +4 the whole cell rearranged. Started from the same rearrangement, the perfect supercell gains nothing that matters in PBEsol, so the rearrangement is the defect's own, and reaches too far for this cell.", "The study goes on without counting those runs of the defect, so none of the numbers below is settled. That leaves no calculated state at a charge of +4, though one there may be stable. It may lie far lower, so any formation energy below may be far too high, and any charge beyond those that were calculated is a guess. As the Fermi level rises through the gap, the defect's charge goes from +2 to 0, then −1, then −4. (+2/0) lies 0.16 eV above the valence-band top and 3.61 eV below the conduction-band bottom. It takes more than one electron at once (negative U), and there the charge +1 lies 0.15 eV higher. (0/−1) lies 1.32 eV above the valence-band top and 2.46 eV below the conduction-band bottom. (−1/−4) lies 1.69 eV above the valence-band top and 2.08 eV below the conduction-band bottom. It takes more than one electron at once (negative U), and there the charge −2 lies 0.28 eV higher and −3 lies 0.19 eV higher with its hole self-trapped (and its self-interaction taken out).", "At a charge of −4, its 4 nearest O (at first 1.92 to 2.09 Å away) move about 0.1 Å outwards. At a charge of −1, with one unpaired electron and 97% of the atoms' spin on two O, its 4 nearest O (at first 1.92 to 2.09 Å away) move by up to 0.7 Å outwards and 0.7 Å inwards, and two O have formed a bond of 1.33 Å. At a charge of 0, with two unpaired electrons and 93% of the atoms' spin on two O, its 4 nearest O (at first 1.92 to 2.09 Å away) move by up to 0.5 Å outwards and 0.6 Å inwards, and two O have formed a bond of 1.23 Å. At a charge of +2, one O atom nearby moves 1.9 Å away from the site, and then has 2 Te at 1.91 to 1.98 Å, while 2 other O atoms move 1.4 to 1.9 Å, and 3 atoms have between them formed 2 O–O bonds of 1.44 to 1.47 Å.", "Formation energy, not settled: 3.47 eV with the Fermi level in mid-gap (4.32 eV at the valence-band top and −4.07 eV at the conduction-band bottom), under the conditions of growth that favour the defect most, with a chemical potential, counted from the element at 0 K, of −1.13 eV for Te, in equilibrium with O₂ gas at 1000 K and 1 bar. Under the conditions that favour it least, it costs 1.13 eV more. Where the energy is below zero, the defect would form until it had moved the Fermi level.", "At a charge of −2 the defect can capture a hole from the valence-band top, which frees 1.97 eV. Its luminescence isn't settled, since its levels aren't, so these numbers are only for information. The atoms then move, by 9.3 amu^½ Å in mass-weighted distance, and give 1.13 eV to phonons, so the emission peaks at 0.84 eV. Of that relaxation, 0.13 eV is the correction for the cell's size, mostly for the ions' polarisation beyond it. The motion and its forces are only those within the cell. By the forces that set off that motion, the phonons' mean energy is 37 meV, and so the Huang–Rhys factor is 30. That makes the band 0.48 eV wide at half its height in the cold, and 0.61 eV at 300 K. The two states' parabolas cross 0.16 eV up, which is the classical barrier to capture without light. Any error in HSE06's gap passes into these energies. This capture is at the level (−1/−2), 1.97 eV above the valence-band top and 1.80 eV below the conduction-band bottom. That isn't among the levels above, since the state at a charge of −2 misses being stable by 0.28 eV where it comes nearest. In that state, one O atom nearby moves 1.4 Å, and then has 1 O at 1.46 Å.", "At a charge of +4, +2, 0, −1 and −2 at least one starting structure didn't settle, or rearranged the whole cell, and is left out. At a charge of −2 or above, the vacancy's holes can bond the anions around it in many ways. So further starting structures brought those anions together, or moved one towards the empty site. The most promising new structures, if any, were also relaxed in r²SCAN+rVV10, and count where it finds them clearly lower. A still lower one isn't ruled out. That near the valence-band top, and at so high a charge, (+2/0) may not lie in the gap at all, given the error of the correction for the cell's size. (+2/0) lies inside r²SCAN+rVV10's own valence band, and is in the gap only if it really stays put while that edge moves to HSE06's.", "These further numbers aren't settled. A state at a charge of +4 isn't counted, since the whole cell rearranged. If it is counted, then by r²SCAN+rVV10's own states, at +4, +2, +1, 0, −1, −2, −3 and −4, without the trapped one, the uncounted state at a charge of +4 misses being stable by 1.37 eV. A carrier in a wide orbital is counted from its band edge there, and moves with it from r²SCAN to HSE06. The energy of so spread a hole depends on the cell. At its one k-point, the perfect crystal's highest filled level lies 0.39 eV below the valence-band top.", "The remaining notes are on the crystal's structure and ground state.", "The crystal lies 11 meV per atom above another structure of this formula, a measured one (COD 1530871) in space group P4_32_12, whose strongest bonds, judged by their lengths, form a three-dimensional network."], "on_the_method": {"known_error": "This sort of defect wasn't checked systematically, but donors' levels deeper than 0.1 eV were 0.4 eV from measured ones on average, and anion vacancies' 0.6 eV; formation energies were 0.5 eV off for Schottky and Frenkel pairs, nearly all in halides, and a like calculation of neutral oxygen vacancies was 0.8 eV off."}}, "run_times": {"this_property": ["Our DFT code, r²SCAN single point, 2 runs (6 atoms): 4 s (128 k-points) and 5 s (400 k-points) on 4 vCPUs (AMD EPYC).", "Our DFT code, r²SCAN single point with band energies, 3 runs (6 atoms, 128 k-points): from 5 s (bands at 58 k-points) to 10 s (bands at 180 k-points) on 4 vCPUs (AMD EPYC), summing to 20 s.", "Our DFT code, HSE06 single point with band energies (6 atoms, 75 k-points, bands at 4 k-points): 20 s on 16 vCPUs (AMD EPYC).", "Our DFT code, r²SCAN single point with band energies (6 atoms, 192 k-points, bands at 4 k-points): 8 s on 4 vCPUs (AMD EPYC).", "Our DFT code, r²SCAN DFPT Γ-point phonons, permittivity and Born charges with their ground state (6 atoms, 128 k-points, further k-points of its own for the field's response): 16 s on 16 vCPUs (AMD EPYC).", "pydefect, finite-size charge corrections, 67 runs: 2 to 4 s each on 4 vCPUs (AMD EPYC), summing to 2.8 min.", "Its runs, timed or not, include those on the perfect crystal, and any on an element, but not those behind its hull of competing phases."]}}